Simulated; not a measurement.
{"title": "A matched pair for the selective deposition of Ru: Ru(PhEt)(Et-chd), with no inhibitor, on Si₃N₄ and on SiO₂", "precursor": "Ru(PhEt)(Et-chd) [(1-ethyl-1,4-cyclohexadiene)(ethylbenzene)ruthenium]", "co-reactant": "H₂ [hydrogen]", "series": ["Selective deposition: Ru(PhEt)(Et-chd) [(1-ethyl-1,4-cyclohexadiene)(ethylbenzene)ruthenium], with no inhibitor, on two surfaces. The first is each member in turn, and the second is amorphous SiO₂ with 4.1 OH per nm²", "Selective deposition: each precursor, with no inhibitor, on two surfaces. The first is amorphous Si₃N₄ with 4.3 NH₂ and 4.3 NH per nm², and the second is amorphous SiO₂ with 4.1 OH per nm²"], "method": "Plane-wave PAW DFT, on periodic slabs. Learned potentials quenched any glass and proposed the poses and paths, and r²SCAN+rVV10 refined the lowest, so it gives the structures, bond lengths and charges. The other functionals' energies are single points on those structures, with hybrids only where the slab has a gap. A lower pose or path may exist, and only a few sorts of first reaction were searched.", "known_errors": "Such calculations failed our test of whether they predict a measured selectivity. A kinetic rule, which we fixed beforehand, turned their energies into a call of growth on one surface, on the other, or with no selectivity. It was right for 22 of 50 published cases (44%), where always saying “no selectivity” is right for 25. Of the 25 selective cases it got 6 and had 3 backwards, and it called 9 of the other 25 selective. Where all the functionals agreed it was right for 19 of 38. On 24 further cases it got 11, as does that same guess. This tests the slabs, the energies and that rule together, and says nothing of any one energy's accuracy. The simpler comparisons of rates that are given here weren't tested themselves, and neither they nor the methods' agreement should be read as a forecast of whether or where a film grows. Each surface is one small, ideal patch, which is taken to stay as it is. A rate is that of the most reactive site that was found, however scarce, so a face with few such sites can seem as reactive as one with many. Steps, grain boundaries, dirt, later reactions, the precursor's decomposition in the gas and the growth of nuclei are left out, so a ratio of first steps' rates isn't a film's selectivity. This method's transition states missed our check against measurements: r²SCAN+rVV10 put 18 of 19, mostly of small molecules on silicon and metals, lower against the gas than experiments do, and was off by 0.38 eV on average (76% of their mean size, or 3.7 decades in a rate at 250 °C), and rev-vdW-DF2 by 0.30 eV (59%). A second check judged r²SCAN+rVV10's mean errors by pass marks that we fixed beforehand. Its measurements are mostly of small molecules, and its desorptions mostly of weakly bound ones, near 200 K. The 55 free-energy barriers to desorption from metals were 22% off, mostly too high, which passes, but is no better than guessing one value for all (rev-vdW-DF2 was 30% off, mostly too low, and misses). Without Au and Ag r²SCAN+rVV10's error is 32%, which would miss. The 31 on bare oxides and graphite were 18% off, which passes (rev-vdW-DF2 was 29% off, and misses). The 20 prefactors of desorption were 1.5 decades off, mostly too high, which only just passes, but is no better than guessing one value for all. The 16 free-energy barriers to a first reaction on metals were 26% off, mostly too low, which misses (rev-vdW-DF2 was 26% off, mostly too low, and misses). The 14 free-energy barriers to a layer's decomposition on metals were 51% off, mostly too high, which misses, and is no better than guessing one value for all (rev-vdW-DF2 was 50% off, and misses). The worst was four times too high, in a perfect layer that left its fragments no free site, and 3 more layers gave no value. The 10 chances that a precursor reacts at a collision were 4.2 decades off, too high in 8, which misses, and is no better than guessing one value for all (rev-vdW-DF2 was 4.0 decades off, too high in 8, and misses). About half of those references are our estimates from the dose that saturates a face, whereas the calculation is for its best site. The 12 chances that H₂ or CH₄ reacts at a collision with a metal were 1.6 decades off, too high in 12, which passes (rev-vdW-DF2 was 1.0 decades off, too high in 10, and passes). The 43 full layers' densities were 27% off, which misses. On metals the outcome was right for 42 of 43 molecules that react on heating, and 18 of 27 that leave whole, which misses. Another 5 of its slowest cases hadn't ended. No rate was checked for a precursor of Mo, Ru or Hf, on a native oxide, or for any precursor on a layer. The Si₃N₄ slab isn't in its lowest form. The values here count from the slab as it was prepared, unless they say otherwise. The SiO₂ slab isn't in its lowest form. The values here count from the slab as it was prepared, unless they say otherwise.", "definitions": "Energies are electronic ones, in eV, with no zero-point term. A binding energy, a top and a reaction energy count from the surface and the molecule apart, and are negative where they lie lower. A reaction's top is its highest saddle, or what stands in for one, and its products may lie higher still. Its barrier is that top above the whole molecule's bound state, as it's given. No barrier was searched between that state and the gas or a path's start, so the desorption barrier is taken as the binding's size. A reaction's values are those of the site where its path was followed, and its product may lie lower at another. A table of the fastest reaction's rates takes each method's own fastest at each temperature. A star marks what is bound to the surface, and ·H a molecule or ligand that has taken up a hydrogen.", "rates": {"about": "Rates are by transition-state theory, from each named method's energies on r²SCAN+rVV10's structures, with a value for each temperature. The spread is the range of the methods' logarithms. rev-vdW-DF2 and optB88-vdW are close kin, so their agreement shows little. Gases are ideal, with their translation, rigid rotation, symmetry number and spin. Calculated vibrations are r²SCAN+rVV10's harmonic ones, of the whole molecule and of the surface's light atoms that it engages. A small imaginary one counts as real, and any under 50 cm⁻¹ is raised to that. Estimated vibrations come from a rule of ours, which turns a gas's rigid motions into soft vibrations and is fitted to calculated ones, so their prefactors are only typical ones. On 919 calculated states, most of them outside that fit, it misses the free energy's thermal part by 12% on average (about 13-fold in a rate at 280 °C), and by far more with bulky ligands, so it's shifted to match a like calculated state where there is one. Where H₂ meets a precursor's fragment, the estimate for a top or an added product is instead the median of the like calculated ones, which misses those by 7% on average. Every site is taken to cover 0.2 nm², to match the calculated one, to ignore its neighbours and to trap each molecule that strikes it while it's empty. Desorption follows from that by detailed balance. “At once” marks a constant over kT/h, about 10¹³ s⁻¹, where this theory fails and no spread is given. A reaction's rate is how fast an unreacted site is converted for good, if that were its only reaction. A product can fall back until its by-product leaves, or until a further step uses it up, which is assumed to take a second. Only the time that a site spends unreacted is counted, unless a reaction's note says otherwise, so a rate can exceed that step's. The rate includes the wait for a molecule, so it can't exceed the collisions, and methods that all reach that limit may still differ on the barrier. Tunnelling, other conformers and a weakly bound molecule's free gliding are left out, so the spread isn't the whole error. These are single steps on an ideal face, and not rates of growth.", "celsius": [150, 250, 350], "pressures_Pa": {"precursor": 10, "co-reactant": 100}}, "surfaces": {"Si₃N₄": {"is": "amorphous Si₃N₄ with 4.3 NH₂ and 4.3 NH per nm²", "note": "This is one patch of 1.2 nm² of one glass, whose sites differ from each other and from other patches'. Its top has tetrahedra that share an edge, which may be unusually reactive.", "slab's_band_edges_from_the_vacuum_eV": {"r²SCAN+rVV10": {"highest_filled": -4.53, "lowest_empty": -0.76}, "HSE06-D3(BJ)": {"highest_filled": -5.15, "lowest_empty": -0.75}}}, "SiO₂": {"is": "amorphous SiO₂ with 4.1 OH per nm²", "note": "This is one patch of 1.5 nm² of one glass, whose sites differ from each other and from other patches'. It has strained small rings, and hollows about 5 Å deep.", "its_form_here": "These are the values of another form of the surface, 0.02 eV below the prepared one in r²SCAN+rVV10, to which it relaxed once a molecule was taken off.", "slab's_band_edges_from_the_vacuum_eV": {"r²SCAN+rVV10": {"highest_filled": -7.92, "lowest_empty": -1.73}, "HSE06-D3(BJ)": {"highest_filled": -8.86, "lowest_empty": -1.54}}}}, "precursor_on_the_clean_surfaces": {"Si₃N₄": {"cell": "1.16 nm², 105 atoms before the gas, 1×1 k-points and 510 eV", "doubts": ["Some of these results are doubtful; see the notes after them."], "whole_molecule": {"shortest_distances_Å": {"its H to the face's Si": 2.91}, "bader_charge_of_the_bound_molecule_e": -0.02, "binding_energy_eV": {"r²SCAN+rVV10": -1.01, "rev-vdW-DF2": -0.88, "optB88-vdW": -1.17, "HSE06-D3(BJ)": -1.16, "ωB97M-V": -1.13, "spread": "0.29 eV (29%)"}, "vibrations": "calculated", "desorption": {"log10_prefactor_per_second_at_250_C": 18.2, "log10_rate_constant_per_second": {"r²SCAN+rVV10": [7.4, 9.5, 10.8], "rev-vdW-DF2": [8.9, 11.9], "optB88-vdW": [5.5, 7.9, 9.5], "HSE06-D3(BJ)": [5.7, 8.1, 9.7], "ωB97M-V": [5.9, 8.3, 9.9]}}}, "fastest_reaction_by_r²SCAN+rVV10_at_250_C": {"equation": "Ru(PhEt)(Et-chd) → Ru(PhEt)* + Et-chd", "doubts": ["Its top is the highest structure on the lowest way through all that DFT's search calculated, and may be no true saddle.", "Some of these results are doubtful; see the notes after them."], "sort": "loss of its Et-chd to the gas", "lengths_at_its_top_Å": {"Ru–C, parting": 4.72, "Ru–N, forming": 2.32}, "barrier_eV": {"r²SCAN+rVV10": 2.09, "rev-vdW-DF2": 2.38, "optB88-vdW": 2.12, "HSE06-D3(BJ)": 1.97, "spread": "0.41 eV (20%)"}, "top_eV": {"r²SCAN+rVV10": 1.08, "rev-vdW-DF2": 1.5, "optB88-vdW": 0.95, "HSE06-D3(BJ)": 0.81, "spread": "0.69 eV (64%)"}, "desorption_barrier_of_the_by_product_eV": {"rev-vdW-DF2": 0.47, "optB88-vdW": 0.73, "HSE06-D3(BJ)": 0.61}, "vibrations": "calculated", "log10_prefactor_per_second_at_250_C": 15.1, "notes_on_the_results": {"doubts": ["An approximate top stands in for its transition state, so its rate is rough.", "The total spin changes on its way, and that crossing wasn't calculated."]}}, "log10_rate_of_the_fastest_reaction_per_site_per_second": {"r²SCAN+rVV10": [-13.9, -10.6, -8.7], "rev-vdW-DF2": [-18.1, -14.4, -12.0], "optB88-vdW": [-8.0], "HSE06-D3(BJ)": [-10.8, -8.1, -6.5]}, "other_reactions": [{"equation": "N–H* + Ru(PhEt)(Et-chd) → N–Ru(PhEt)(Et-chd·H)*", "doubts": ["Some of these results are doubtful; see the notes after them."], "r²SCAN+rVV10": {"top_eV": 0.8}, "notes_on_the_results": {"doubts": ["At 250 °C its product mostly falls back.", "Its path passes through a reacted state 0.4 eV below its product in r²SCAN+rVV10, in which the new bonds aren't yet those of the equation. The reaction may stop there, and that earlier step has no rate of its own here."]}}, {"equation": "N–H* + Ru(PhEt)(Et-chd) → N–Ru(Et-chd)(PhEt·H)*", "doubts": ["Some of these results are doubtful; see the notes after them."], "r²SCAN+rVV10": {"top_eV": 0.96}, "notes_on_the_results": {"doubts": ["At 250 °C its product mostly falls back.", "On its path the molecule comes near its periodic image, so the values include that contact."]}}], "notes_on_the_results": {"doubts": ["The bound molecule comes within 2.9 Å of its periodic image, so its energy includes that contact."]}}}, "co_reactant_on_what_the_precursor_leaves_at_250_C": {"SiO₂": {"the_fragment": "It's the product of O–H* + Ru(PhEt)(Et-chd) → O–Ru(PhEt)(Et-chd·H)*. The fragment is taken as given. By r²SCAN+rVV10 at 250 °C and 10 Pa it forms at 10^3.9 s⁻¹ for each site, and falls back at 10^7.6 s⁻¹. That first reaction has doubts of its own. ·H₂ marks a ligand that has taken up two hydrogens. An atom that is called the face's may be the fragment's.", "cell": "1.45 nm², 140 atoms before the gas, 1×1 k-points and 540 eV", "whole_molecule": {"shortest_distances_Å": {"its H to the face's O": 2.64}, "bader_charge_of_the_bound_molecule_e": 0.0, "binding_energy_eV": {"r²SCAN+rVV10": -0.07, "rev-vdW-DF2": -0.08, "optB88-vdW": -0.11, "HSE06-D3(BJ)": -0.09, "ωB97M-V": -0.09, "spread": "0.04 eV"}, "vibrations": "calculated", "desorption": {"log10_rate_constant_per_second": {"r²SCAN+rVV10": ["at once", "at once", "at once"], "rev-vdW-DF2": ["at once", "at once", "at once"], "optB88-vdW": [12.9, 12.9, 13.0], "HSE06-D3(BJ)": ["at once", "at once", 13.1], "ωB97M-V": ["at once", "at once", 13.1]}}}, "fastest_reaction_by_r²SCAN+rVV10_at_250_C": {"equation": "Ru(PhEt)(Et-chd·H)* + H₂ → RuH(PhEt)(Et-chd·H)* + H*, with that H on an atom that held the fragment, and then RuC₁₆H₂₄ leaves to the gas", "doubts": ["Some of these results are doubtful; see the notes after them."], "sort": "scission of its H–H bond across the fragment's bond to the face", "lengths_at_its_top_Å": {"H–H, parting": 0.75, "H–O, forming": 2.53, "Ru–H, forming": 3.1}, "barrier_eV": {"r²SCAN+rVV10": 0.83, "rev-vdW-DF2": 0.83, "optB88-vdW": 0.8, "HSE06-D3(BJ)": 0.71, "ωB97M-V": 0.74, "spread": "0.12 eV (14%)"}, "reaction_energy_with_the_by_product_in_the_gas_eV": {"r²SCAN+rVV10": 1.11, "rev-vdW-DF2": 1.04, "optB88-vdW": 1.51, "HSE06-D3(BJ)": 1.09, "ωB97M-V": 1.23, "spread": "0.47 eV (42%)"}, "desorption_barrier_of_the_by_product_eV": {"r²SCAN+rVV10": 1.49, "rev-vdW-DF2": 1.35, "optB88-vdW": 1.76, "ωB97M-V": 1.59}, "vibrations": "calculated and estimated", "log10_prefactor_per_second_at_250_C": 12.2, "notes_on_the_results": {"doubts": ["Its saddle is very loose, or another motion's.", "Its by-product was taken away and the rest relaxed. A short scan of any bond that held it met nothing harder than the reaction itself, but no saddle was searched for, so the rate is an upper limit.", "A path with a saddle 0.68 eV lower was passed over, for its poorer product or its other stages."]}}, "other_reactions": [{"equation": "Ru(PhEt)(Et-chd·H)* + H₂ → RuH(PhEt)* + Et-chd·H₂", "r²SCAN+rVV10": {"reaction_energy_with_the_by_product_in_the_gas_eV": 0.34}, "notes_on_the_results": {"doubts": ["A path with a saddle 0.34 eV lower was passed over, for its poorer product or its other stages."]}}, {"equation": "Ru(PhEt)(Et-chd·H)* + H₂ → Ru(Et-chd·H)(H₂)* + PhEt", "doubts": ["Some of these results are doubtful; see the notes after them."], "r²SCAN+rVV10": {"reaction_energy_with_the_by_product_in_the_gas_eV": 1.36}, "notes_on_the_results": {"doubts": ["Its top is a constrained structure, and no saddle."]}}]}}, "comparison": {"about": "These are calculated steps on ideal slabs, and no forecast of whether or where a film grows, even where the methods agree. A rule that we built on such steps called 22 of 50 published cases of selective deposition rightly (44%), where always saying “no selectivity” gets 25. What follows comes from the same states as the rates above. The precursor's uptake is how often an empty site gains it for at least a second. Where the bound molecule stays that long, every collision is assumed to count, less any that a calculated saddle before that state turns back. Otherwise it's the collisions times the chance of its likeliest reaction that leaves its central atom there. It has a range where a product can fall back or carry that atom off, or where the whole molecule, if it ignored its neighbours, would fill most sites but leaves within a second, as the further step that uses that state up takes a second or no time. Where r²SCAN+rVV10 has a by-product leave within that second, its calculated exit is the further step, and gives no range.", "log10_of_the_precursor's_uptake_on_Si₃N₄_over_that_on_SiO₂": {"r²SCAN+rVV10": ["-18.1 to -11.5", "-14.5 to -7.3", "-11.8 to -4.2"], "rev-vdW-DF2": ["-21.8 to -9.6", "-17.1 to -5.1", "-13.9 to -3.7"], "optB88-vdW": ["-17.3 to -10.7", "-14.5 to -6.1", "-12.1 to -4.1"], "HSE06-D3(BJ)": ["-14.9 to -9.8", "-12.0 to -4.1", "-9.7 to -1.6"], "spread": [6.9, 5.1, 4.2]}, "at_250_C": "By r²SCAN+rVV10, on Si₃N₄ the precursor is taken up by reacting (Ru(PhEt)(Et-chd) → Ru(PhEt)* + Et-chd), at under 10^-10 s⁻¹. On Si₃N₄ the top is approximate, so the rate is rough. On Si₃N₄ that reaction may have an easier way than the one that is given, so the rate may be too low. On SiO₂ the precursor is taken up by reacting (O–H* + Ru(PhEt)(Et-chd) → O–Ru(PhEt)(Et-chd·H)*), at very roughly 10^-3 s⁻¹, or at very roughly 10^4 s⁻¹ if that product, which can fall back, is used up at once. On SiO₂ the top is approximate, so the rate is rough. On SiO₂ part of that reaction's way has no calculated top, so the rate may be too high. On SiO₂ that reaction may have an easier way than the one that is given, so the rate may be too low. Its calculated uptake is at least tenfold faster on SiO₂ by all 4 methods."}, "run_times": {"about": "Measured hours of all the calculations that this pair draws on, most of which other records share. A card is a GPU.", "programs": ["dft", "dft", "PET-MAD-S 1.6.0", "simple-dftd3 1.7"], "r²SCAN+rVV10": {"core_hours": 1399.22, "card_hours": 1.31}, "rev-vdW-DF2": {"core_hours": 38.75}, "optB88-vdW": {"core_hours": 39.04}, "HSE06-D3(BJ)": {"core_hours": 82.5, "card_hours": 0.25}, "ωB97M-V": {"core_hours": 258.79, "card_hours": 0.55}, "searches, and other runs": {"core_hours": 575.09, "card_hours": 0.55}}}